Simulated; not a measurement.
{"formula": "Sc2Mg2CuAu2Zn", "space_group": "P-4m2", "property": "surface energy and work function", "of": {"face": "(1 0 0)", "terminations": ["ScMgCuAu, with ScMgAuZn at 2.31 Å beneath it as cut", "ScMgAuZn, with ScMgCuAu at 2.31 Å beneath it as cut"]}, "method": {"name": "r²SCAN on a slab", "program": "dft", "known_error": "In our r²SCAN tests, work functions were 0.2 eV too low on average and up to 0.7 (37 faces of 16 crystals), and five elements' mean surface energies within 21% of measurement; compounds' are untested."}, "notes": ["The surface stress is rough: in our test on one face of a metal, it went from 0.8 to 1.9 N/m with the mesh and the thickness.", "The slab's two sides differ, so its energy and stress are their means, and any pair of numbers is in the order of the terminations.", "The slab is bare and stoichiometric. A learned potential (PET-OMat) chose its cut and starting positions, from which r²SCAN relaxed it, with its middle held. A reconstruction may have been missed, and no other thickness was tried.", "The values leave out spin–orbit coupling."], "structure": {"cell": {"a": 4.621, "c": 6.576}, "sites": [["Sc", "2g", 0, 0.5, 0.245], ["Mg", "2g", 0, 0.5, 0.7536], ["Cu", "1a", 0, 0, 0], ["Au", "1b", 0.5, 0.5, 0], ["Au", "1d", 0, 0, 0.5], ["Zn", "1c", 0.5, 0.5, 0.5]], "relaxed_in": "r²SCAN", "starting_structure": "a calculated one from the Open Quantum Materials Database", "slab": {"atoms": 24, "thickness_A": 13.9, "surface_cell": {"a": 4.62, "b": 6.58, "gamma": 90.0}}}, "values": {"mean_surface_energy_J_per_m2": 1.22, "work_function_eV": [3.72, 3.86], "mean_tensile_surface_stress_averaged_over_directions_N_per_m": 1.0, "outer_atoms_move_out_from_slab_middle_A": [{"Sc": 0.05, "Mg": 0.03, "Cu": -0.22, "Au": -0.19}, {"Sc": -0.01, "Mg": -0.01, "Au": -0.17, "Zn": 0.05}]}, "ground_state": {"method": "r²SCAN", "program": "dft", "energy_above_hull_meV_per_atom": 17, "magnetic_order": "none"}, "notes_on_the_results": {"notes": ["The cut breaks 13.2 Sc–Mg (3.27 Å), 6.6 Au–Zn (3.27 Å), 6.6 Cu–Au (3.27 Å), 6.6 Mg–Au (2.82 to 2.85 Å), 6.6 Sc–Au (2.82 to 2.85 Å), 3.3 Mg–Cu (2.82 Å), 3.3 Mg–Zn (2.85 Å), 3.3 Sc–Cu (2.82 Å) and 3.3 Sc–Zn (2.85 Å) bonds per nm², for the two new faces together."]}, "run_times": {"this_property": ["The learned potential PET-OMat, first guess at the structure, which DFT may not use (8 atoms): 9 s on 4 vCPUs (AMD EPYC).", "The learned potential PET-OMat, screening and relaxations of candidate slabs, 4 runs (at most 112 atoms): from 21 s (1 face) to 4.4 min (13 faces) on 16 vCPUs, summing to 5.8 min.", "r²SCAN relaxation in a fixed cell, 6 runs (cell with vacuum): from 31 s (16 atoms, 64 k-points, 4 steps) to 2.1 min (48 atoms, 20 k-points, 5 steps) on 16 vCPUs, summing to 7.2 min.", "r²SCAN single point, 9 runs: from 17 s (16 atoms, 810 k-points) to 2.0 min (48 atoms, 42 k-points, cell with vacuum) on 16 vCPUs, summing to 7.7 min.", "r²SCAN single point, 3 runs (8 atoms): from 34 s (1,440 k-points) to 83 s (1,512 k-points) on 4 vCPUs (AMD EPYC), summing to 2.9 min.", "Together these used 5.7 vCPU-hours.", "These runs were for 6 cuts of its faces together."]}}